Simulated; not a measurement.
{"formula": "InSn2Se4", "space_group": "I-42d", "property": "relaxed structure and formation energy", "method": {"name": "r²SCAN+rVV10", "program": "dft"}, "notes": ["A learned potential took the relaxation's first steps, and DFT finished it. No distortion of lower symmetry was looked for, except any that an order of spins or orbitals brings, so the crystal may be unstable against one.", "The values with spin–orbit coupling rest on a further run, with no atom moved. All the others leave it out.", "The hull is built from a list of measured and predicted phases of these elements, in the same method. Most of those were relaxed by a learned potential and then loosely by DFT, which in a few left the potential's cell as it was.", "The states at the Fermi level are averaged over about 0.1 eV.", "The formation energy is relative to fcc In, grey Sn and trigonal Se.", "Our list of phases has no other structure of this formula, so none was compared."], "values": {"formation_energy_eV_per_atom": -0.47, "energy_above_hull_meV_per_atom": 71, "cohesive_energy_eV_per_atom": 3.38, "band_gap_eV": 0.0, "states_at_fermi_level_per_eV_per_atom": 0.25, "unenhanced_sommerfeld_coefficient_mJ_per_K2_per_mol_of_atoms": 0.59, "density_g_per_cm3": 5.67, "volume_Å3_per_atom": 27.97, "magnetic_order": "none", "formation_energy_with_spin_orbit_eV_per_atom": -0.464, "band_gap_with_spin_orbit_eV": 0.0, "states_at_fermi_level_with_spin_orbit_per_eV_per_atom": 0.25, "dimensions_of_bonding": 3, "is_polar": false, "nearest_neighbours_Å": {"In–Se": 2.65, "Sn–Se": 2.79}, "neighbours": {"In": "4 Se at 2.65 Å [InSe₄, with angles of 98 and 138°]", "Sn": "6 Se (2 at 2.79, 2 at 2.83 and 2 at 3.05 Å) [SnSe₆ octahedron, angles 80 to 95°]", "Se": "1 In at 2.65 Å and 3 Sn (1 at 2.79, 1 at 2.83 and 1 at 3.05 Å)"}, "shortest_distances_of_other_pairs_Å": {"In–Sn": 3.79}, "lowest_mixture_of_other_formulas": [{"formula": "SnSe", "space_group": "Pnma", "share_of_atoms": 0.429, "formation_energy_eV_per_atom": -0.478, "structure_is_from": "the Materials Project"}, {"formula": "In2Se3", "space_group": "I4_1/amd", "share_of_atoms": 0.357, "formation_energy_eV_per_atom": -0.674, "structure_is_by_analogy": true}, {"formula": "SnSe2", "space_group": "P-3m1", "share_of_atoms": 0.214, "formation_energy_eV_per_atom": -0.443, "structure_is_from": "the Materials Project"}], "energy_above_that_mixture_meV_per_atom": 71}, "structure": {"cell": {"a": 9.883, "c": 8.018}, "sites": [["In", "4a", 0, 0, 0], ["Sn", "8d", 0.2725, 0.25, 0.125], ["Se", "16e", 0.0356, 0.2469, 0.8804]], "relaxed_in": "r²SCAN+rVV10", "before_relaxation": {"source": "a calculated one from the Alexandria database", "space_group": "I-42d", "cell": {"a": 10.036, "c": 8.202}, "sites": [["In", "4a", 0, 0, 0], ["Sn", "8d", 0.2703, 0.25, 0.125], ["Se", "16e", 0.0364, 0.2429, 0.8778]]}}, "notes_on_the_results": {"notes": ["Through its 4 Se, In shares edges with 4 Sn, and corners with 4 Sn. Through its 6 Se, Sn shares edges with 2 In and 2 Sn, and corners with 2 In and 8 Sn (Sn–Se–Sn 132 to 141°).", "No moments survive from a start with parallel spins.", "It has no gap, as the valence and conduction bands overlap, by at least 0.52 eV.", "With spin–orbit coupling it has no gap, as the valence and conduction bands overlap by at least 0.47 eV. Without it there is none, as they overlap by at least 0.52 eV. The two overlaps come from different k-points, so a change in them needn't all be the coupling's."], "on_the_method": {"known_error": "On compounds with a large volume per atom in our tests, it missed measured formation enthalpies by 0.06 eV per atom and volumes by 1.7% on average. Its competing phases and elements may have used any of our builds. Put on one zero, their energies agreed within 0.13 meV per atom in nine of ten, but about one magnetic run in fifty ended in another state."}}, "run_times": {"relaxation_and_ground_state": ["The learned potential PET-MAD, first guess at the structure, which DFT may not use (14 atoms): 14 s on 4 vCPUs (AMD EPYC).", "r²SCAN+rVV10 single point, 2 runs (14 atoms): 18 s (96 k-points, light settings) and 20 s (3×3×3 k-mesh, spin-polarised) on 4 vCPUs (AMD EPYC).", "r²SCAN+rVV10 single point, 2 runs (14 atoms): 11 s (96 k-points, spin-polarised, light settings) and 14 s (6×6×6 k-mesh) on 16 vCPUs (AMD EPYC).", "r²SCAN+rVV10 relaxation (14 atoms, 5×5×5 k-mesh, 6 steps): 19 s on 16 vCPUs (AMD EPYC).", "r²SCAN+rVV10 single point with band energies, 4 runs (14 atoms, 5×5×5 k-mesh): from 17 s (bands at 42 k-points) to 35 s (bands at 218 k-points) on 16 vCPUs (AMD EPYC), summing to 94 s.", "r²SCAN+rVV10 single point with density of states (14 atoms, 45 k-points, 360-point k-mesh for the density of states): 12 s on 16 vCPUs (AMD EPYC).", "r²SCAN+rVV10+SOC single point with density of states (14 atoms, 45 k-points, 360-point k-mesh for the density of states): 43 s on 16 vCPUs (AMD EPYC).", "r²SCAN+rVV10+SOC single point with band energies (14 atoms, 45 k-points, bands at 11 k-points): 19 s on 16 vCPUs (AMD EPYC).", "Together these used 60 vCPU-minutes."]}}